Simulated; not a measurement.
{"formula": "RhPt4Cu5", "space_group": "P-1", "property": "electric field gradients and quadrupole couplings", "method": {"name": "r²SCAN", "program": "dft", "known_error": "These runs use's own PAW data, which differ from the ground state's."}, "notes": ["The gradients are for atoms at rest. Vzz is the tensor's principal value of largest size. A coupling is the size of eQVzz/h, for the isotope's tabulated quadrupole moment Q (Stone, IAEA, INDC(NDS)-0833, 2021). A site's number counts its element's sites in the structure's order.", "Spin–orbit coupling is left out, which can move the gradients at and beside Pt. In our tests it moved some heavy elements' by next to nothing, and Bi's in Bi₂Se₃ by over half."], "caution": "Some of these results are doubtful; see the notes after them.", "structure": {"cell": {"a": 4.619, "b": 5.297, "c": 5.995, "alpha": 77.24, "beta": 74.68, "gamma": 73.53}, "sites": [["Rh", "1a", 0, 0, 0], ["Pt", "2i", 0.1971, 0.3045, 0.6029], ["Pt", "2i", 0.3971, 0.1075, 0.1969], ["Cu", "1c", 0, 0.5, 0], ["Cu", "2i", 0.2005, 0.7977, 0.6024], ["Cu", "2i", 0.4016, 0.5983, 0.1994]], "relaxed_in": "r²SCAN", "starting_structure": "a calculated one from the Alexandria database"}, "values": {"sites": {"Rh": {"Vzz_1e21_V_per_m2": 3.84, "asymmetry": 0.7}, "Pt1": {"Vzz_1e21_V_per_m2": 3.44, "asymmetry": 0.97, "Vzz_axis": "at 67° to its shortest bond (to Cu)"}, "Pt2": {"Vzz_1e21_V_per_m2": 5.3, "asymmetry": 0.31, "Vzz_axis": "at 70° to its shortest bond (to Cu)"}, "Cu1": {"Vzz_1e21_V_per_m2": -1.12, "asymmetry": 0.42, "isotope": "63Cu", "quadrupole_coupling_size_MHz": 5.95, "highest_NQR_line_MHz": 3.06}, "Cu2": {"Vzz_1e21_V_per_m2": -1.51, "asymmetry": 0.74, "isotope": "63Cu", "quadrupole_coupling_size_MHz": 8.05, "highest_NQR_line_MHz": 4.38}, "Cu3": {"Vzz_1e21_V_per_m2": -1.01, "asymmetry": 0.27, "isotope": "63Cu", "quadrupole_coupling_size_MHz": 5.4, "highest_NQR_line_MHz": 2.73}}}, "ground_state": {"method": "r²SCAN", "program": "dft", "energy_above_hull_meV_per_atom": 42, "magnetic_order": "none"}, "notes_on_the_results": {"notes": ["By Löwdin's projections in the DFT code, Pt1's d orbitals hold 9.12 electrons, and dxy + dx²−y² − (dxz + dyz)/2 − dz² is 0.00, with z along the axis of Vzz; Pt2's d orbitals hold 9.09 electrons, and dxy + dx²−y² − (dxz + dyz)/2 − dz² is +0.05, with z along the axis of Vzz. These counts move charge from anions to cations, so they compare only between sites with like neighbours, and to about 0.03 electron. A positive imbalance makes Vzz more positive, but uneven p orbitals, which aren't counted, often outweigh it.", "The gradient at Pt1 and Pt2 is what is left of large parts that cancel.", "At Rh, Cu1, Cu2 and Cu3, a coarser mesh of k-points may change the gradient by up to a quarter, or by 0.04 × 10²¹ V/m² where it is small.", "We haven't compared a gradient at Pt1 and Pt2 with measurement, so the known error doesn't cover it.", "Where the asymmetry is near 1, Vzz's sign and axis say little."]}, "run_times": {"this_property": ["r²SCAN single point with electric field gradients (10 atoms, 3,024 k-points): 93 s on 16 vCPUs (Intel Xeon).", "r²SCAN single point with electric field gradients on a coarser k-mesh as a check (10 atoms, 1,386 k-points): 2.3 min on 16 vCPUs (Intel Xeon).", "r²SCAN single point (10 atoms, 693 k-points): 93 s on 16 vCPUs (Intel Xeon).", "Together these used 86 vCPU-minutes."]}}